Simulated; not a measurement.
{"material": "amorphous As₃₂Sn₁₃Se₅₅", "family": "selector and phase-change alloys", "design": {"base": "Se", "second": "Sn", "second_percent": 13, "third": "As", "third_percent": 32, "fourth": null, "fourth_percent": 0}, "nominal_atomic_percent": {"As": 32.0, "Se": 55.0, "Sn": 13.0}, "method": "A learned potential (a NEP) cooled 6 melts of about 100 atoms (starting temperature 1200 K) at 0.7 K/ps, under 0.3 GPa, and another, PET-MAD, annealed them. r²SCAN+rVV10 then relaxed each glass's atoms and volume at 0 K. The melts were cooled under a load, which was chosen to bring six trial glasses near their measured densities. So fast a quench leaves more disorder than a real glass has, and the composition may really crystallise or unmix. The cells were relaxed in r²SCAN+rVV10 at one k-point, without spin, first by VASP and then more tightly by our DFT code, which moved a cell's atoms by up to 0.15 Å. The density, the neighbours, the spectrum and HSE06's levels are our DFT code's, of the cells as it left them. The moduli, the formation energy and any dielectric constant are VASP's, of the cells as VASP had left them. A cell counts as relaxed if no force is over 0.15 eV/Å. A learned potential proposes how the ions follow a strain or a field, and directions in which it slides are pinned. That can leave one cell's modulus a fifth too high. The moduli are Voigt's averages, an upper bound. Neighbours are counted within 0.4 Å of the sum of their covalent radii but not across four-membered rings, and their means are over the atoms. The mean bond length averages each kind of bond's median. The formation energy is from the elements' crystals and molecules, whose runs had their own cutoff and k-meshes, with no correction. The electrons' responses are plain r²SCAN's. The spectrum is our DFT code's, of independent electrons on a 2×2×2 mesh, with the empty bands raised by HSE06's shift. Tauc's line is fitted where α is 100,000 to 400,000 per cm. The index is at 1550 nm, from that spectrum alone. The index leaves out the defects' absorption, below the Tauc gap or under 0.25 eV in r²SCAN. From that cut up to the foot of the range of Tauc's fit, or to 0.2 eV above the cut if that is higher, ε₂ is capped by a curve of Tauc's form, (1 − cut/E)², which is scaled to meet the spectrum there, so that ε₂ falls to zero with no step. That shape is a choice. The index's standard error holds the cut and the cap still. A nearly gapless cell's index can be a fifth from the others'. In plain r²SCAN the mean gap of the cells is 0.55 eV at Γ, but 0.46 eV on the spectrum's mesh, so a gap at Γ can overstate a cell's band gap.", "check_against_measurements": {"summary": "Against measurements on chalcogenide films and glasses, this method's mean error, and its root-mean-square error in a change, were: density 3% low and 4% (32 cases, and 1 with no value); Young's modulus 14% low and 20% (32 cases); index 7% high and 11% (18 cases); dielectric constant κ 4% high and 24% (8 cases, and 2 with no value); Tauc gap 22% low and 29% (27 cases). Over amorphous materials of all sorts, they were 1% high and 2% for 50 bond lengths, and 1% high and 13% for 53 coordination numbers. Between like materials the Tauc gap did no better than predicting no change. There were too few cases to judge dielectric constant κ. No formation energy or thermal conductivity was compared. The check didn't have the cap on the spectrum, or our DFT code's relaxation, spectra and levels, so the errors with those are untested.", "properties": {"density": {"bar": "met", "least_change_taken_as_resolved": "10%"}, "Young's modulus": {"bar": "missed, with an error in a change of 20%, against a bar of 13% and 44% for predicting no change", "least_change_taken_as_resolved": "22%"}, "refractive index": {"bar": "missed, with an error in a change of 11%, against a bar of 3.5% and 22% for predicting no change", "least_change_taken_as_resolved": "13%"}, "mean bond length": {"bar": "missed, with an error in a change of 2.7% among films, against a bar of 2% and 22% for predicting no change", "least_change_taken_as_resolved": "4%"}, "mean coordination number": {"bar": "missed, with an error in a change of 13% (15% among films), against a bar of 10% and 69% for predicting no change", "least_change_taken_as_resolved": "17%"}}, "failed": {"Tauc gap, between like materials": "an error in a change of 29%, against a bar of 9% and 24% for predicting no change"}}, "density_g_per_cm3": {"mean": 4.819, "standard_error": 0.019, "cells": 6}, "youngs_modulus_gpa": null, "refractive_index": {"mean": 3.129, "standard_error": 0.022, "cells": 6}, "static_dielectric_constant": {"mean": 17.147, "standard_error": 0.99, "cells": 3}, "tauc_gap_ev": {"mean": 1.18, "standard_error": 0.032, "cells": 6}, "mean_coordination": {"mean": 2.63, "standard_error": 0.019, "cells": 6}, "mean_bond_length_angstrom": {"mean": 2.538, "standard_error": 0.003, "cells": 6}, "formation_energy_ev_per_atom": {"mean": -0.123, "standard_error": 0.002, "cells": 6}, "reuss_lower_bound_on_youngs_modulus_gpa": null, "neighbours": {"As": {"As": {"number": 0.656, "median_distance_angstrom": 2.505}, "Se": {"number": 2.328, "median_distance_angstrom": 2.421}, "Sn": {"number": 0.031, "median_distance_angstrom": 2.753}}, "Se": {"As": {"number": 1.355, "median_distance_angstrom": 2.421}, "Sn": {"number": 0.827, "median_distance_angstrom": 2.732}}, "Sn": {"As": {"number": 0.077, "median_distance_angstrom": 2.753}, "Se": {"number": 3.5, "median_distance_angstrom": 2.732}}}, "spectrum": {"note": "Near and below the gap it includes the defect states that so fast a quench leaves. There one cell's transition can dominate, and so coarse a mesh can exaggerate it. Points that those lowest transitions dominate are left out.", "photon_energy_ev": [0.2, 1.2, 1.7, 2.2, 2.7, 3.2, 3.7, 4.2], "epsilon_2": [0.0, 1.391, 3.165, 5.51, 8.055, 10.05, 11.186, 11.289]}, "each_cells_hse06_gap_between_levels_at_gamma_ev": [0.462, 1.152, 1.101, 0.792, 0.826, 0.732], "hse06_shift_of_the_spectrum_ev": 0.377, "each_cells_refractive_index": [3.145, 3.161, 3.057, 3.153, 3.066, 3.192], "notes_on_the_results": {"why_null": "Values of youngs_modulus_gpa and reuss_lower_bound_on_youngs_modulus_gpa that aren't known to be sound are left out.", "remarks": ["Cell 1 gave no response to a field. As VASP had left it, its gap in r²SCAN is under 0.25 eV, which is too narrow for a finite field.", "HSE06's highest filled and lowest empty levels at Γ may be a defect's.", "HSE06's shift is how much further apart it puts the six levels on each side of the gap, on average, than r²SCAN does.", "Tauc's line is fitted to the cells' mean r²SCAN spectrum of independent electrons, raised by HSE06's shift, where α is 100,000 to 400,000 cm⁻¹.", "The cells that have a spectrum have a mean density of 4.819 g/cm³.", "The index depends on the place and the shape of its cut. With a linear ramp from 0.2 eV below the cut to 0.2 eV above it, in place of the cap, it would be 3.202."]}, "run_times": ["melt and quench on a learned NEP in LAMMPS, and an anneal on PET-MAD-S 1.6, 6 runs (100 atoms): 1,140 to 1,519 s each on 4 vCPUs (AMD EPYC).", "r²SCAN+rVV10 relaxation in our DFT code, 6 runs (100 atoms): 86 to 417 s each on 8 vCPUs (AMD EPYC, Intel Xeon).", "r²SCAN optical spectrum and HSE06 levels in our DFT code, 6 runs (100 atoms): 122 to 348 s each on 16 vCPUs (AMD EPYC, Intel Xeon)."]}